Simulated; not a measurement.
{"formula": "Cs3PrHo2S6", "space_group": "C2/m", "property": "relaxed structure and formation energy", "method": {"name": "r²SCAN+rVV10", "program": "our DFT code"}, "notes": ["A learned potential took the relaxation's first steps, and DFT finished it. No distortion of lower symmetry was looked for, except any that an order of spins or orbitals brings, so the crystal may be unstable against one.", "The hull is built from a list of measured and predicted phases of these elements, in the same method. Most of those were relaxed by a learned potential and then loosely by DFT, which in a few left the potential's cell as it was.", "A label such as Cs1 counts that element's sites, in the structure's order.", "The formation energy is relative to bcc Cs, double hcp Pr, hcp Ho (taken without spin, though weak 5d moments would lower that metal by about 20 meV per atom in r²SCAN with 4f frozen) and orthorhombic S₈.", "Our list of phases has no other structure of this formula, so none was compared.", "Pr and Ho are calculated as trivalent, with their 4f electrons held in the core, so those moments and levels are left out. Their PAW files are pslibrary's, regenerated with an added f projector that was set by agreement with VASP.", "Holding 4f in the core leaves false steps in formation energy from one lanthanide to the next. The energy above the hull mostly cancels these steps. A frozen 4f shell overstates the lanthanides' contraction. In our r²SCAN tests against measured cells, insulators' volumes were typically 2% too large with Pr or Nd and 1 to 2% too small with Dy to Tm, against 0.5% too large with Y, La or Lu.", "The gap in r²SCAN+rVV10 is usually too narrow, but the 4f levels that are left out, above all Pr's and Tb's, can really lie inside a wide gap, and make the real one narrower still."], "values": {"formation_energy_eV_per_atom": -2.153, "energy_above_hull_meV_per_atom": 8, "band_gap_eV": 2.4, "gap_is_direct": false, "least_direct_gap_eV": 2.68, "density_g_per_cm3": 5.02, "volume_Å3_per_atom": 29.28, "magnetic_order_without_4f_moments": "none", "dimensions_of_bonding": 3, "is_polar": false, "nearest_neighbours_Å": {"Ho–S": 2.76, "Pr–S": 2.87, "Cs–S": 3.41}, "neighbours": {"Cs1": "6 S (2 at 3.41 and 4 at 3.50 Å)", "Cs2": "6 S (2 at 3.42, 2 at 3.49 and 2 at 3.50 Å)", "Pr": "6 S at 2.87 Å [PrS₆ octahedron, angles 84 to 96°]", "Ho": "6 S at 2.76 Å [HoS₆ octahedron, angles 84 to 94°]", "S1": "2 Ho at 2.76 Å, 1 Pr at 2.87 Å and 3 Cs (1 at 3.41 and 2 at 3.49 Å)", "S2": "2 Ho at 2.76 Å, 1 Pr at 2.87 Å and 3 Cs (1 at 3.42 and 2 at 3.50 Å)"}, "lowest_mixture_of_other_formulas": [{"formula": "CsHoS2", "space_group": "P6_3/mmc", "share_of_atoms": 0.667, "formation_energy_eV_per_atom": -2.181, "structure_is_from": "the Materials Project"}, {"formula": "CsPrS2", "space_group": "P6_3/mmc", "share_of_atoms": 0.333, "formation_energy_eV_per_atom": -2.123, "structure_is_from": "the Materials Project"}], "energy_above_that_mixture_meV_per_atom": 8}, "structure": {"cell": {"a": 7.108, "b": 12.311, "c": 8.375, "beta": 106.44}, "sites": [["Cs", "2a", 0, 0, 0], ["Cs", "4g", 0, 0.3355, 0], ["Pr", "2d", 0, 0.5, 0.5], ["Ho", "4h", 0, 0.1668, 0.5], ["S", "4i", 0.2157, 0, 0.6838], ["S", "8j", 0.2345, 0.3272, 0.6849]], "relaxed_in": "r²SCAN+rVV10", "before_relaxation": {"source": "a calculated one from the Alexandria database", "space_group": "C2/m", "cell": {"a": 7.196, "b": 12.462, "c": 8.427, "beta": 106.55}, "sites": [["Cs", "2a", 0, 0, 0], ["Cs", "4g", 0, 0.3348, 0], ["Pr", "2d", 0, 0.5, 0.5], ["Ho", "4h", 0, 0.1667, 0.5], ["S", "4i", 0.2163, 0, 0.6825], ["S", "8j", 0.2334, 0.3277, 0.6832]]}}, "notes_on_the_results": {"notes": ["Through its 6 S, Pr shares edges with 6 Ho. Through its 6 S, Ho shares edges with 3 Pr and 3 Ho. That count leaves out Cs.", "No moments survive from a start with parallel spins.", "The band gap is indirect, from Γ to the zone-boundary point k = (0, 1, 0). The least direct gap lies at a point near k = (0.5, 0.39, −0.5). Here k is in the reciprocal axes of the conventional cell."], "on_the_method": {"known_error": "On compounds with a large volume per atom in our tests, it missed measured formation enthalpies by 0.06 eV per atom and volumes by 1.7% on average. Its competing phases and elements may have used any of our builds. Put on one zero, their energies agreed within 0.13 meV per atom in nine of ten, but about one magnetic run in fifty ended in another state."}}, "run_times": {"relaxation_and_ground_state": ["The learned potential PET-OMat, first guess at the structure, which DFT may not use (12 atoms): 12 s on 4 vCPUs (Intel Xeon).", "Our DFT code, r²SCAN+rVV10 single point (12 atoms, 24 k-points, spin-polarised): 39 s on 4 vCPUs (Intel Xeon).", "Our DFT code, r²SCAN+rVV10 single point (12 atoms, 108 k-points): 12 s on 16 vCPUs (Intel Xeon).", "Our DFT code, r²SCAN+rVV10 relaxation (12 atoms, 24 k-points, 5 steps): 10 s on 16 vCPUs (Intel Xeon).", "Our DFT code, r²SCAN+rVV10 single point with band energies, 3 runs (12 atoms, 30 k-points): from 12 s (bands at 36 k-points) to 24 s (bands at 77 k-points) on 16 vCPUs (Intel Xeon), summing to 52 s.", "Together these used 23 vCPU-minutes."]}}